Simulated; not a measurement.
{"title": "On fluorinated wurtzite ZnO(10-10), with 11.9 F per nm², CF₃COOH hands one CF₃COO to one Zn atom, and leaves with one of the surface's halogen atoms", "sort": "barrier of a ligand exchange", "process": "A model of a step in thermal atomic layer etching. Materials and reagents are varied systematically, so this pair needn't be a known or workable etch.", "equation": "F* + CF₃COOH → CF₃COO* + HF", "notation": "A star marks what is bound to the surface. Each gas is the one written molecule, though some would condense or form dimers, as those of Al and Ga do strongly.", "surface": "fluorinated wurtzite ZnO(10-10), with 11.9 F per nm². The reacting atom is one of the top Zn atoms, chosen for its bonds to F. It starts with 4 F and 1 O as neighbours, of which no F is terminal. Only paths that hand the ligand to that atom were searched.", "series": [{"series": "On fluorides and fluorinated surfaces, CF₃COOH hands one CF₃COO to a metal atom, and leaves with one of the surface's halogen atoms", "what_changes": "the surface", "here": "fluorinated wurtzite ZnO(10-10), with 11.9 F per nm²"}, {"series": "On fluorinated wurtzite ZnO(10-10), with 11.9 F per nm², HL hands one L to one Zn atom, and leaves with one of the surface's halogen atoms", "what_changes": "the ligand L", "here": "CF₃COO"}], "method": {"slab": "The slab was cut from the bulk crystal, with 4 bilayers, of which the lowest 2 are held. Some of the top layer's O were each exchanged for two F, at places that were sought with the learned potential PET-MAD and ranked in r²SCAN+rVV10. That layer is an oxyfluoride, with about a quarter of the F below the surface. Its back has the same ending, which is held too. For this record DFT relaxed all but the 72 held atoms of the slab's 144 (Zn₆₄O₄₈F₃₂), in a periodic cell of 12.23 by 12.23 Å at 116° (1.34 nm²) that is 30 Å high.", "dft": "Plane-wave PAW DFT, with a cutoff of 570 eV (around which the plane waves fade out), the Γ point alone, Gaussian smearing of 0.02 eV and a dipole correction. Each gas is one molecule in a box, at the same cutoff. Structures were converged on r²SCAN+rVV10's own forces, to 0.03 eV/Å unless a doubt says otherwise, by our optimiser, in which a learned potential only chooses the next point. Each energy is then a single point with a search for lower electronic states, magnetic ones included. The values in HSE06-D3(BJ), rev-vdW-DF2, RPBE and ωB97M-V are such single points on r²SCAN+rVV10's structures, and not those methods' own minima or saddles. RPBE has no dispersion term, so can put a state that dispersion binds, as it does a large adsorbed molecule, far too high.", "search": "Paths were searched with the potential PET-MAD (PET-MAD-S 1.6, learned from r²SCAN without spin), with D3(BJ) added. From 32 choices of reacting atoms it relaxed 223 poses with the bonds half made, tried to climb from 38 of them to saddles, and drove the bonds from 20 other starts, and found 22 paths, repeats included. The choices were of these sorts: H goes to a bridging F of the same Zn atom; H goes to a bridging F that isn't bonded to that Zn atom. 3 of the lowest paths were then tried in the DFT run that was kept. The record gives one that runs downhill from the gas if there is one, and otherwise the lowest, preferring those without side reactions. Each saddle has a negative curvature in DFT, and was followed down on both sides. A lower path, or another reaction altogether, may exist. Any barrier between the gas and the path's start wasn't searched for in DFT. Where a path's products lie above its saddle, it was ranked mostly by their energy in the potential. The potential also searched for deeper bound states, from about 30 starts in which the ligand had already passed. In r²SCAN+rVV10, none had a rise to the products over 0.1 eV above the path's largest.", "zero_point_terms": "They are harmonic, from the vibrations of 18 atoms at and around the reacting bonds, with all the others held.", "warnings": "The optimiser's points go through the program's interface for dynamics, which can warn of a trajectory's energy whenever the search jumps to an unrelated structure. A real change of electronic state at a given structure shows against its single point, and is then listed as a doubt."}, "known_errors": ["This sort missed our check against the temperatures at which chlorosilanes begin to exchange Cl for F on fluoride powders, which tests only an order. Over 14 cases, the path's highest point over the free reagent in r²SCAN+rVV10 put 16 of 22 like pairs (73%) in the measured order, where the mark was 75% and chance gives 50%. No other reagent or sort of surface was tested. Si(CH₃)₄, which doesn't react, lay above SiCl₄ on 5 of the 5 fluorides that have both values, where the mark was 5 of 6. No single step's measured barrier was found.", "A search with twice the effort and another seed led DFT to a highest saddle or a product over 0.1 eV lower in 8 of 28 repeated cases (by up to 1.19 eV), and to another sort of outcome in 3. On bare oxides alone, it found a lower one in 4 of 7. A finer k-mesh changed 14 cases' energies by 0.003 eV on average (0.4% of their mean size), and by at most 0.01.", "Molecules and crystals passed our check of the changes between like cases, against measured or tabulated enthalpies, which include the vibrations that these energies lack. r²SCAN+rVV10's mean errors, with their shares of the enthalpies' mean size, were 0.17 eV (5%) for 19 sublimations of halides, 0.10 eV (9%) for 13 gaseous dimers and adducts, 0.31 eV (33%) for 9 gas reactions that each exchange two to four F for Cl (half of it from InF₃ alone) and 0.33 eV (35%) for 4 reactions that form gaseous acetylacetonates. In the first two groups its values mostly lie above the enthalpies. On r²SCAN+rVV10's structures the four shares were 4, 8, 50 and 52% in HSE06-D3(BJ); 11, 10, 39 and 46% in rev-vdW-DF2; 43, 42, 41 and 53% in RPBE; 4, 5, 35 and 24% in ωB97M-V.", "Energies are electronic ones, extrapolated to no smearing, with no zero-point, thermal or entropy terms and no spin–orbit coupling. They hold for this slab and coverage, and the slab's size wasn't varied for this case."], "doubts": ["Some of these results are doubtful; see the notes after them."], "reacting_bonds": {"site_and_mechanism": "H goes to a bridging F of the same Zn atom", "bonds_to_form": ["O152–Zn131", "H145–F139"], "bonds_to_break": ["H145–O146"], "bonds_free_to_break_or_stay": ["F139–Zn131", "F139–Zn136"]}, "outcome": "One saddle was found on the path. The step's largest rise is from the adsorbed complex to the products apart.", "values": [{"quantity": "barrier", "definition": "The energy of the saddle less that of the adsorbed complex. The path itself starts 0.08 eV above the latter, and no barrier between those two was calculated.", "eV": {"r²SCAN+rVV10": 0.63, "HSE06-D3(BJ)": 0.65, "rev-vdW-DF2": 0.61, "RPBE": 0.67, "ωB97M-V": 0.7}, "agreement": "The slab's 4 methods with dispersion span 0.09 eV, or 14% of r²SCAN+rVV10's value.", "zero_point_term_to_add_eV": {"r²SCAN+rVV10": -0.07}}, {"quantity": "saddle's energy from the gas", "definition": "The energy of the saddle less that of the reactants apart. It's negative where the saddle lies below the gas's level.", "eV": {"r²SCAN+rVV10": -0.46, "HSE06-D3(BJ)": -0.24, "rev-vdW-DF2": -0.19, "RPBE": 0.72, "ωB97M-V": -0.29}, "agreement": "The slab's 4 methods with dispersion agree on the sign, and span 0.27 eV, or 59% of r²SCAN+rVV10's value. RPBE, without dispersion, has the opposite sign to r²SCAN+rVV10.", "zero_point_term_to_add_eV": {"r²SCAN+rVV10": -0.02}}, {"quantity": "reverse barrier", "definition": "The energy of the saddle less that of the path's end.", "eV": {"r²SCAN+rVV10": 0.19, "HSE06-D3(BJ)": 0.3, "rev-vdW-DF2": 0.31, "RPBE": 0.58, "ωB97M-V": 0.26}, "agreement": "The slab's 4 methods with dispersion span 0.12 eV, or 63% of r²SCAN+rVV10's value.", "zero_point_term_to_add_eV": {"r²SCAN+rVV10": 0.01}}, {"quantity": "largest rise", "definition": "Each method's own largest rise from one state to a later one, between the reactants and the products, among the states that it calculated. In r²SCAN+rVV10 it's from the adsorbed complex to the products apart.", "eV": {"r²SCAN+rVV10": 1.05, "HSE06-D3(BJ)": 0.83, "rev-vdW-DF2": 0.76, "RPBE": 0.72, "ωB97M-V": 0.93}, "agreement": "The slab's 4 methods with dispersion span 0.29 eV, or 28% of r²SCAN+rVV10's value.", "zero_point_term_to_add_eV": {"r²SCAN+rVV10": -0.12}}, {"quantity": "adsorption energy", "definition": "The energy of the adsorbed complex less that of the reactants apart. It's negative where the gas binds, before it reacts. Only places near the reacting sites were searched.", "eV": {"r²SCAN+rVV10": -1.09, "HSE06-D3(BJ)": -0.89, "rev-vdW-DF2": -0.8, "RPBE": 0.05, "ωB97M-V": -0.99}, "agreement": "The slab's 4 methods with dispersion agree on the sign, and span 0.29 eV, or 27% of r²SCAN+rVV10's value. RPBE, without dispersion, has the opposite sign to r²SCAN+rVV10.", "zero_point_term_to_add_eV": {"r²SCAN+rVV10": 0.05}}, {"quantity": "reaction energy", "definition": "The energy of the products apart less that of the reactants apart. It's negative where the step releases energy. The surface after was relaxed from this path's end, and may not be in its lowest form.", "eV": {"r²SCAN+rVV10": -0.04, "HSE06-D3(BJ)": -0.06, "rev-vdW-DF2": -0.03, "RPBE": 0.24, "ωB97M-V": -0.06}, "agreement": "The slab's 4 methods with dispersion agree on the sign, and span 0.03 eV. RPBE, without dispersion, has the opposite sign to r²SCAN+rVV10.", "zero_point_term_to_add_eV": {"r²SCAN+rVV10": -0.08}}, {"quantity": "reaction energy before anything leaves", "definition": "The energy of the path's end less that of the reactants apart.", "eV": {"r²SCAN+rVV10": -0.65, "HSE06-D3(BJ)": -0.53, "rev-vdW-DF2": -0.5, "RPBE": 0.14, "ωB97M-V": -0.56}, "agreement": "The slab's 4 methods with dispersion agree on the sign, and span 0.15 eV, or 23% of r²SCAN+rVV10's value. RPBE, without dispersion, has the opposite sign to r²SCAN+rVV10.", "zero_point_term_to_add_eV": {"r²SCAN+rVV10": -0.03}}, {"quantity": "desorption energy of what leaves", "definition": "The energy of the products apart less that of the path's end. It includes the surface's relaxation afterwards, and no barrier to it was searched for.", "eV": {"r²SCAN+rVV10": 0.6, "HSE06-D3(BJ)": 0.47, "rev-vdW-DF2": 0.47, "RPBE": 0.1, "ωB97M-V": 0.5}, "agreement": "The slab's 4 methods with dispersion agree on the sign, and span 0.13 eV, or 22% of r²SCAN+rVV10's value. RPBE, without dispersion, has the same sign as r²SCAN+rVV10.", "zero_point_term_to_add_eV": {"r²SCAN+rVV10": -0.05}}, {"quantity": "reaction energy once the surface has settled", "definition": "The same equation's energy, with the surface after in the lowest form that a separate search found for the ligand on that atom. It was relaxed by DFT, at a cutoff of 570 eV throughout, and no path to it was calculated. This record's doubts don't cover that form. In that form the metal atom has moved by 4.9 Å, and the value includes that. In that form, 1 of the surface's own O has changed site. That state's energy includes this, on which the methods can differ much. r²SCAN+rVV10 chose that product, and in RPBE the path's own is lower.", "eV": {"r²SCAN+rVV10": -0.7, "rev-vdW-DF2": -0.26, "RPBE": 0.55, "HSE06-D3(BJ)": -0.5, "ωB97M-V": -0.64}, "agreement": "The slab's 4 methods with dispersion agree on the sign, and span 0.44 eV, or 63% of r²SCAN+rVV10's value. RPBE, without dispersion, has the opposite sign to r²SCAN+rVV10."}], "rate_constants": {"about": "log₁₀ of rates in s⁻¹ over one saddle at one site, by harmonic transition-state theory. Each takes its method's energies, and r²SCAN+rVV10's quantum vibrations of the atoms that the zero-point terms cover, with those under 50 cm⁻¹ raised to that. The spread is that of the methods with dispersion. It isn't the whole error, since tunnelling, other paths, anharmonic motion and the other atoms' entropy are left out. None is given where a barrier is too low for the theory, or from a molecule that the method binds by under 3kT. They haven't been checked against measurements, and aren't rates of growth or etching.", "tables": [{"of": "From the gas over the saddle. It's for a free site and an ideal gas at 1 Torr, and holds while adsorbed molecules mostly desorb again. None is given where they would mostly fill the site. The products lie above this saddle, so the whole step can be far slower.", "rates": [{"celsius": 150, "log10_per_second": {"r²SCAN+rVV10": null, "HSE06-D3(BJ)": 2.3, "rev-vdW-DF2": 1.7, "RPBE": -9.1, "ωB97M-V": 2.9}}, {"celsius": 250, "log10_per_second": {"r²SCAN+rVV10": 3.9, "HSE06-D3(BJ)": 1.8, "rev-vdW-DF2": 1.3, "RPBE": -7.4, "ωB97M-V": 2.3}, "spread_in_decades": 2.6}, {"celsius": 350, "log10_per_second": {"r²SCAN+rVV10": 3.3, "HSE06-D3(BJ)": 1.4, "rev-vdW-DF2": 1.1, "RPBE": -6.3, "ωB97M-V": 1.9}, "spread_in_decades": 2.2}]}, {"of": "From the adsorbed complex over the saddle. The molecule can desorb instead, so this doesn't rank gases by how readily they react. The products lie above this saddle, so the whole step can be far slower.", "rates": [{"celsius": 150, "log10_per_second": {"r²SCAN+rVV10": 5.7, "HSE06-D3(BJ)": 5.4, "rev-vdW-DF2": 6.0, "RPBE": null, "ωB97M-V": 4.9}, "spread_in_decades": 1.1}, {"celsius": 250, "log10_per_second": {"r²SCAN+rVV10": 7.0, "HSE06-D3(BJ)": 6.8, "rev-vdW-DF2": 7.2, "RPBE": null, "ωB97M-V": 6.4}, "spread_in_decades": 0.8}, {"celsius": 350, "log10_per_second": {"r²SCAN+rVV10": 7.9, "HSE06-D3(BJ)": 7.7, "rev-vdW-DF2": 8.1, "RPBE": null, "ωB97M-V": 7.4}, "spread_in_decades": 0.7}]}, {"of": "Backwards from the path's end over the saddle. The molecule can desorb instead, so this doesn't rank gases by how readily they react.", "rates": [{"celsius": 150, "log10_per_second": {"r²SCAN+rVV10": 9.5, "HSE06-D3(BJ)": 8.2, "rev-vdW-DF2": 8.0, "RPBE": null, "ωB97M-V": 8.6}, "spread_in_decades": 1.5}, {"celsius": 250, "log10_per_second": {"r²SCAN+rVV10": 9.9, "HSE06-D3(BJ)": 8.8, "rev-vdW-DF2": 8.7, "RPBE": null, "ωB97M-V": 9.2}, "spread_in_decades": 1.2}, {"celsius": 350, "log10_per_second": {"r²SCAN+rVV10": 10.2, "HSE06-D3(BJ)": 9.3, "rev-vdW-DF2": 9.2, "RPBE": null, "ωB97M-V": 9.6}, "spread_in_decades": 1.0}]}]}, "notes": ["The potential also found a route to the products apart with no saddle, whose top it puts at -0.3 eV, so the gas may be able to leave without crossing this one.", "The first search's path had its top at -0.46 eV from the reactants apart in r²SCAN+rVV10, and a saddle at which none of the step's bonds was clearly changing. So the search was repeated from another seed. That gave a path whose saddles and end reach -0.36 eV, and whose reaction energy is -0.36 eV. It may have had no saddle, or a higher start. It was less sound or not clearly better, so this record gives the first. The first's reaction energy is -0.04 eV."], "states": {"about": "All of these are r²SCAN+rVV10's, unless a key names another method. An atom's number is its place in the cell, and a bonded neighbour is any atom within about 1.3 times the sum of the covalent radii, which at a saddle can be a mere contact. Energies count from the surface before the step, with any arriving gas far away. An imaginary wavenumber is from DFT's curvature along a direction that the optimiser's model gave, so its size is a lower limit. Stiff vibrations are the harmonic ones above 1300 cm⁻¹, of the atoms around the reacting bonds alone. A slab's gap and edges are those of the whole thin slab at its k-points, surface states and underside included, so they aren't the material's own. Where a molecule has no bound empty level, its LUMO is a state of its box. The dipole is the whole cell's, and is positive where its positive end is on top.", "in_order": [{"state": "the surface before the step", "is": "a minimum", "lengths_Å": {"F139–Zn131": 1.92, "F139–Zn136": 1.95}, "bonded_neighbours_Å": {"Zn131": "F139 1.92, F144 1.94, F122 2.08, F107 2.23, O117 2.01", "Zn136": "O128 1.90, O120 2.09, F141 1.94, F139 1.95", "F139": "Zn131 1.92, Zn136 1.95"}, "bader_charges_e": {"Zn131": 1.46, "Zn136": 1.41, "F139": -0.74}, "gap_eV": {"r²SCAN+rVV10": 1.79, "HSE06-D3(BJ)": 3.08}, "band_edges_from_the_vacuum_eV": {"r²SCAN+rVV10": {"highest_filled": -7.93, "lowest_empty": -6.14}, "HSE06-D3(BJ)": {"highest_filled": -8.88, "lowest_empty": -5.8}}, "dipole_e_Å": -0.04}, {"state": "the arriving gas", "is": "a molecule of C₂HO₂F₃", "lengths_Å": {"H145–O146": 0.97}, "stiff_vibrations_per_cm": [1405, 1850, 3724], "bonded_neighbours_Å": {"H145": "O146 0.97", "O146": "H145 0.97, C147 1.34", "O152": "C147 1.19"}, "bader_charges_e": {"H145": 0.61, "O146": -1.14, "O152": -1.18}, "homo_lumo_gap_eV": {"r²SCAN+rVV10": 5.75, "HSE06-D3(BJ)": 7.22}}, {"state": "the adsorbed complex", "is": "a minimum off the path, the lowest that was found with the gas whole, which may lie at another site", "energy_eV": -1.09, "lengths_Å": {"H145–O146": 1.01, "O152–Zn132": 2.15, "H145–F142": 1.49}, "stiff_vibrations_per_cm": [1350, 1504, 1733, 2880], "bonded_neighbours_Å": {"Zn132": "F140 1.95, F142 2.06, F121 2.14, F108 2.23, O119 2.03, O152 2.15", "F142": "Zn135 2.00, Zn132 2.06", "H145": "O146 1.01", "O146": "H145 1.01, C147 1.29", "O152": "C147 1.23, Zn132 2.15"}, "bader_charges_e": {"Zn132": 1.47, "F142": -0.77, "H145": 0.68, "O146": -1.19, "O152": -1.23, "sum over the atoms from the gas": 0.01}, "gap_eV": {"r²SCAN+rVV10": 1.81, "HSE06-D3(BJ)": 3.1}, "dipole_e_Å": 0.13, "other_bonds_since_the_reactants": "Zn132–O152 formed"}, {"state": "the path's start", "is": "a minimum", "energy_eV": -1.01, "lengths_Å": {"O152–Zn131": 2.16, "H145–F139": 1.58, "H145–O146": 1.0, "F139–Zn131": 2.04, "F139–Zn136": 1.98}}, {"state": "the saddle", "is": "a saddle", "energy_eV": -0.46, "lengths_Å": {"O152–Zn131": 1.95, "H145–F139": 1.04, "H145–O146": 1.34, "F139–Zn131": 4.08, "F139–Zn136": 2.01}, "angles_deg": {"F139–Zn131–O152": 38, "O146–H145–F139": 170, "Zn131–F139–H145": 73, "Zn136–F139–H145": 114}, "imaginary_wavenumber_per_cm": 25, "stiff_vibrations_per_cm": [1433, 1615, 2112], "bonded_neighbours_Å": {"Zn131": "O152 1.95, O117 1.96, F144 1.95, F122 2.07, F107 2.18", "Zn136": "O128 1.87, O120 2.21, F141 1.91, F139 2.01", "F139": "H145 1.04, Zn136 2.01", "H145": "F139 1.04", "O146": "C147 1.23", "O152": "C147 1.28, Zn131 1.95"}, "bader_charges_e": {"Zn131": 1.44, "Zn136": 1.41, "F139": -0.75, "H145": 0.72, "O146": -1.19, "O152": -1.26}, "gap_eV": {"r²SCAN+rVV10": 1.8, "HSE06-D3(BJ)": 3.08}, "dipole_e_Å": -0.07}, {"state": "the path's end", "is": "a minimum", "energy_eV": -0.65, "lengths_Å": {"O152–Zn131": 2.08, "H145–F139": 1.05, "H145–O146": 1.33, "F139–Zn131": 4.67, "F139–Zn136": 1.98}, "stiff_vibrations_per_cm": [1409, 1631, 2065], "bonded_neighbours_Å": {"Zn131": "F144 1.95, F122 2.06, F107 2.14, O117 1.95, O152 2.08", "Zn136": "O128 1.84, O152 2.14, F141 1.90, F139 1.98", "F139": "H145 1.05, Zn136 1.98", "H145": "F139 1.05", "O146": "C147 1.23", "O152": "C147 1.29, Zn131 2.08, Zn136 2.14"}, "bader_charges_e": {"Zn131": 1.44, "Zn136": 1.42, "F139": -0.74, "H145": 0.71, "O146": -1.19, "O152": -1.25}, "gap_eV": {"r²SCAN+rVV10": 1.77, "HSE06-D3(BJ)": 3.06}, "dipole_e_Å": 0.23, "other_bonds_since_the_reactants": "Zn136–O152 formed, and F106–Zn130 and O120–Zn136 parted"}, {"state": "the surface after the step", "is": "a minimum", "lengths_Å": {"O152–Zn131": 1.95}, "stiff_vibrations_per_cm": [1493, 1637], "bonded_neighbours_Å": {"Zn131": "O117 1.93, O152 1.95, F144 1.94, F122 2.10, F107 2.21", "Zn136": "O128 1.84, O146 1.96, F141 1.88", "O146": "C147 1.25, Zn136 1.96", "O152": "C147 1.26, Zn131 1.95"}, "bader_charges_e": {"Zn131": 1.44, "Zn136": 1.38, "O146": -1.18, "O152": -1.26}, "gap_eV": {"r²SCAN+rVV10": 1.76, "HSE06-D3(BJ)": 3.05}, "band_edges_from_the_vacuum_eV": {"r²SCAN+rVV10": {"highest_filled": -7.61, "lowest_empty": -5.85}, "HSE06-D3(BJ)": {"highest_filled": -8.55, "lowest_empty": -5.5}}, "dipole_e_Å": 0.17, "other_bonds_since_the_reactants": "Zn136–O146 formed, and O120–Zn136 parted"}, {"state": "the leaving gas", "is": "a molecule of HF", "lengths_Å": {"H145–F139": 0.92}, "stiff_vibrations_per_cm": [4093], "bonded_neighbours_Å": {"F139": "H145 0.92", "H145": "F139 0.92"}, "bader_charges_e": {"F139": -0.72, "H145": 0.72}, "homo_lumo_gap_eV": {"r²SCAN+rVV10": 9.74, "HSE06-D3(BJ)": 10.74}}]}, "structures": {"about": "Positions in Å of the reacting groups and the atoms that hold them, with the vacuum along +z. The minima and saddles are r²SCAN+rVV10's. The slab is periodic in its plane, so two bonded atoms may be printed a cell apart.", "the path's start": "F107 -1.09 4.78 15.93; O117 0.63 7.17 16.31; O120 -2.80 1.63 16.27; F122 1.83 4.48 16.83; O128 0.26 1.67 17.06; Zn131 0.17 5.61 17.53; Zn136 -1.42 2.32 17.64; F139 -0.79 4.03 18.39; F141 -2.41 1.15 18.82; F144 1.40 6.45 18.82; H145 -1.17 4.72 19.75; O146 -1.34 5.42 20.45; C147 -1.37 6.58 19.87; C148 -1.66 7.73 20.85; F149 -1.08 7.52 22.02; F150 -2.98 7.81 21.04; F151 -1.22 8.88 20.35; O152 -1.23 6.79 18.67", "the saddle": "F107 -1.04 4.73 15.90; O117 0.62 7.24 16.25; O120 -2.79 1.60 16.30; F122 1.80 4.50 16.83; O128 0.19 1.69 17.03; Zn131 0.21 5.70 17.39; Zn136 -1.40 2.09 17.94; F139 -0.54 2.44 19.73; F141 -2.72 1.08 18.88; F144 1.28 6.54 18.79; H145 -0.91 3.27 20.22; O146 -1.38 4.45 20.65; C147 -1.40 5.21 19.69; C148 -1.85 6.67 19.96; F149 -1.63 7.03 21.20; F150 -3.17 6.74 19.70; F151 -1.23 7.54 19.14; O152 -1.19 4.88 18.47", "the path's end": "F107 -1.04 4.73 16.04; O117 0.59 7.19 16.24; O120 -3.13 1.29 16.09; F122 1.88 4.49 16.90; O128 0.42 1.67 17.14; Zn131 0.29 5.67 17.43; Zn136 -0.55 2.23 18.60; F139 0.20 2.08 20.42; F141 -2.18 1.30 18.84; F144 1.22 6.74 18.78; H145 -0.10 3.00 20.83; O146 -0.59 4.22 21.04; C147 -0.78 4.82 19.98; C148 -1.45 6.21 20.11; F149 -0.80 6.98 20.96; F150 -2.70 6.04 20.53; F151 -1.50 6.83 18.91; O152 -0.57 4.36 18.80"}, "notes_on_the_results": {"doubts": ["At the saddle none of the step's own bonds is clearly forming or breaking: each is either well beyond a bond's length or little changed by the unstable mode, in which F139 moves most. So it's either a very loose saddle or that of another motion on the way, such as a group's turning. Values that rest on it are this path's, and a better path may lie lower.", "DFT also converged a saddle 0.35 eV lower, on a proposed path that the kept run didn't follow. That may belong to only a part of the step or lead to a poorer product, or the barrier may be that much lower.", "In the adsorbed complex, from which the barrier counts, the gas is bonded to Zn132 and not to the reacting site. It binds there by 1.09 eV in r²SCAN+rVV10, so much of that value may be its release, and not the reaction's own barrier.", "This path leaves the surface 0.66 eV above its lowest form, so its reaction energy, and any rise to its products, overstate what the exchange has to cost once the metal atom can move."]}, "run_times": ["search for a molecule's low forms with the learned potential OrbMol-v2, 2 runs (2 to 8 atoms): 16 to 22 s each on 8 vCPUs (AMD EPYC).", "search for the step's paths with the learned potential PET-MAD and D3(BJ), 2 runs (152 atoms): 5,618 to 10,229 s each on 16 vCPUs (AMD EPYC, Intel Xeon).", "r²SCAN+rVV10 relaxation, with the learned potential PET-MAD choosing the steps, 16 runs (144 to 152 atoms): 44 to 369 s each on 16 vCPUs (AMD EPYC, Intel Xeon, Intel Xeon 6975P-C).", "r²SCAN+rVV10 single point, with a search for lower electronic states, 22 runs (144 to 152 atoms): 74 to 314 s each on 16 vCPUs (AMD EPYC, AMD EPYC 9755, Intel Xeon, Intel Xeon 6975P-C).", "r²SCAN+rVV10 relaxation of a molecule in the DFT code, with the learned potential PET-MAD choosing the steps, 4 runs (2 to 8 atoms): 13 to 24 s each on 8 vCPUs (AMD EPYC, AMD EPYC 9755).", "r²SCAN+rVV10 single point of a molecule in the DFT code, with a search for lower electronic states, 6 runs (2 to 8 atoms): 14 to 38 s each on 8 vCPUs (AMD EPYC, AMD EPYC 9755).", "r²SCAN+rVV10 search for saddles and their ends in the DFT code, with the learned potential PET-MAD choosing the steps, 2 runs (152 atoms): 879 to 2,021 s each on 16 vCPUs (AMD EPYC, Intel Xeon).", "rev-vdW-DF2 single point of a molecule in the DFT code, with a search for lower electronic states, 4 runs (2 to 8 atoms): 14 to 27 s each on 8 vCPUs (AMD EPYC, Intel Xeon).", "RPBE single point of a molecule in the DFT code, with a search for lower electronic states, 4 runs (2 to 8 atoms): 8 to 14 s each on 8 vCPUs (AMD EPYC).", "HSE06-D3(BJ) single point of a molecule in the DFT code, with a search for lower electronic states, 3 runs (2 to 8 atoms): 13 to 32 s each on 8 vCPUs (AMD EPYC, Intel Xeon).", "ωB97M-V single point of a molecule in the DFT code, with a search for lower electronic states, 3 runs (2 to 8 atoms): 36 to 66 s each on 8 vCPUs (AMD EPYC).", "rev-vdW-DF2 single point, with a search for lower electronic states, 3 runs (144 to 150 atoms): 48 to 144 s each on 16 vCPUs (AMD EPYC, AMD EPYC 9755).", "RPBE single point, with a search for lower electronic states, 3 runs (144 to 150 atoms): 33 to 107 s each on 16 vCPUs (AMD EPYC, AMD EPYC 9755).", "HSE06-D3(BJ) single point, with a search for lower electronic states, 2 runs (144 to 150 atoms): 15 to 18 s each on one H100.", "ωB97M-V single point, with a search for lower electronic states, 2 runs (144 to 150 atoms): 29 to 34 s each on one H100.", "rev-vdW-DF2 single points on 4 structures in the DFT code, with a search for lower electronic states, 2 runs (152 atoms): 258 to 437 s each on 16 vCPUs (AMD EPYC, Intel Xeon).", "RPBE single points on 4 structures in the DFT code, with a search for lower electronic states, 2 runs (152 atoms): 197 to 315 s each on 16 vCPUs (AMD EPYC, Intel Xeon 6975P-C).", "HSE06-D3(BJ) single points on 4 structures in the DFT code, with a search for lower electronic states, 2 runs (152 atoms): 75 to 81 s each on one H100.", "ωB97M-V single points on 4 structures in the DFT code, with a search for lower electronic states, 2 runs (152 atoms): 153 to 161 s each on one H100.", "r²SCAN+rVV10 force constants by finite differences in the DFT code, 10 runs (144 to 152 atoms): 906 to 2,796 s each on 16 vCPUs (AMD EPYC, AMD EPYC 9755, Intel Xeon, Intel Xeon 6975P-C).", "r²SCAN+rVV10 force constants by finite differences in the DFT code, 3 runs (2 to 8 atoms): 41 to 210 s each on 8 vCPUs (AMD EPYC).", "search for bound states with the learned potential PET-MAD and D3(BJ) (152 atoms): 460 s on 16 vCPUs (AMD EPYC).", "search for low forms with the learned potential PET-MAD and D3(BJ), 4 runs (141 to 150 atoms): 1,965 to 4,819 s each on 16 vCPUs (AMD EPYC).", "search for low forms with the learned potential PET-MAD and D3(BJ) (144 atoms): 1,918 s on 32 vCPUs (AMD EPYC).", "HSE06-D3(BJ) single point, with a search for lower electronic states (144 atoms): 15 s on one H200.", "ωB97M-V single point, with a search for lower electronic states (144 atoms): 29 s on one H200.", "r²SCAN+rVV10 relaxation of a molecule in the DFT code, with the learned potential OrbMol-v2 choosing the steps, 2 runs (2 to 8 atoms): 12 to 20 s each on 16 vCPUs (AMD EPYC).", "HSE06-D3(BJ) single point of a molecule in the DFT code, with a search for lower electronic states (8 atoms): 15 s on one H200.", "ωB97M-V single point of a molecule in the DFT code, with a search for lower electronic states (8 atoms): 19 s on one H200."]}